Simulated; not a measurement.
{"formula": "Rb3Au3Sb2", "space_group": "R-3m", "property": "refractive index and optical absorption", "method": {"name": "r²SCAN+rVV10 by independent particles, moved to HSE06's gap, without excitons, local fields, phonons or spin–orbit coupling", "program": "dft", "known_error": "In our tests on 54 crystals with direct gaps over 1.2 eV, it missed the refractive index measured below the gap by 3% on average, while Abbe numbers were about a quarter too high, and absorption near the edge was often only half the measured."}, "notes": ["If p, d or f levels of Au and Sb form a band edge, spin–orbit coupling mixes them, which can brighten a weak or forbidden transition, though not one that parity forbids, and can shrink the spread between polarisations.", "The onsets share the error of HSE06's gap. In our tests on 150 semiconductors to which it gave 1 to 4 eV, HSE06 missed the measured gap by 0.3 eV on average, and was up to about 1 eV too narrow in ionic ones.", "Coordinates of k are in the reciprocal axes of the conventional cell.", "The remaining notes are on the crystal's structure and ground state.", "The gap in r²SCAN+rVV10 is typically 20 to 30% too narrow, by our tests."], "caution": "Some of these results are doubtful; see the notes after them.", "values": {"refractive_index_at_long_wavelengths": 2.98, "electronic_permittivity": 8.86, "refractive_index_at_589_nm": 4.11, "birefringence_at_long_wavelengths": 0.027, "birefringence_at_589_nm": 0.007, "abbe_number": null, "onset_of_direct_absorption_at_1_per_μm_eV": 1.86, "onset_above_band_gap_eV": 0.31, "onset_of_direct_absorption_at_10_per_μm_eV": 2.24, "direct_absorption_at_589_nm_per_μm": 5.0, "efficiency_of_an_ideal_solar_cell_0.5_μm_thick_by_direct_absorption_percent": 21.7}, "structure": {"cell": {"a": 6.406, "c": 21.78}, "sites": [["Rb", "3a", 0, 0, 0], ["Rb", "6c", 0, 0, 0.4198], ["Au", "9d", 0.5, 0, 0.5], ["Sb", "6c", 0, 0, 0.255]], "relaxed_in": "r²SCAN+rVV10", "starting_structure": "a measured one from the Crystallography Open Database"}, "ground_state": {"method": "r²SCAN+rVV10", "program": "dft", "energy_above_hull_meV_per_atom": 0, "magnetic_order": "none"}, "notes_on_the_results": {"notes": ["Every transition is moved up by 0.26 eV, which makes the least direct gap 1.70 eV, as in HSE06. The band gap in HSE06 is 1.54 eV, and without phonons nothing is absorbed between the two.", "The transition across r²SCAN+rVV10's least direct gap, at the zone-boundary point k = (0, 0.5, 1), is weak: its Kane energy 2|p|²/m is 0.38 eV, as a mean over polarisations (0.48 across c and 0.17 along c). The first transition at that point whose mean Kane energy is 1 eV or more lies 0.66 eV higher.", "Some polarisation reaches 1 per μm at 1.84 eV, and at 2.21 eV all of them do, a spread of 0.37 eV. By axis, it is first reached at 1.84 eV across c and 2.21 eV along c.", "Up to 9 eV, the mean ε₂, smoothed, has a peak of 16 at 2.7 eV.", "Light of 589 nm lies above the direct gap, so the index there is the real part of a complex one, which we haven't tested and which can change fast with the wavelength. The mean index rises by 0.2949 from 656 to 486 nm, for an Abbe number of 10.6, which doesn't count, since the crystal absorbs at or near those wavelengths.", "Sunlight (AM1.5G) offers 27.5 mA/cm² above the band gap of 1.54 eV, of which a film 500 nm thick on a mirror, with no reflection at its front, absorbs 19.1 by direct transitions. With only the radiative loss of a perfect absorber with that gap, a film's efficiency would be 21.7%.", "Spin–orbit coupling, which is left out, narrows the least direct gap by 0.06 eV, and may move the onsets by as much."]}, "run_times": {"this_property": ["HSE06 single point with band energies (8 atoms, 108 k-points, bands at 4 k-points): 46 s on 16 vCPUs (AMD EPYC).", "r²SCAN+rVV10 single point with independent-particle optics, 2 runs (8 atoms, 108 k-points): 19 s (1 k-point for the optics, 14 empty bands) and 6.1 min (46 empty bands) on 4 vCPUs (AMD EPYC).", "Together these used 38 vCPU-minutes."]}}